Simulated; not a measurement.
{"step": "Ni(dmap)* → Ni(CH3N(CH3)CH2C(CH3)O)* + H*", "abbreviations": {"dmap": "1-dimethylamino-2-propoxide, C5H12NO"}, "face": "Ni(111)", "about": "Part of a network of reactions for the thermal atomic layer deposition of Ni on itself. The slab was cut from the crystal at rev-vdW-DF2's lattice (a = 3.497 Å), and is 6.1 Å thick, with its lowest 50% of atoms held. It's a magnet in rev-vdW-DF2, with up to 0.7 μB on an atom, and the learned potentials that proposed its structures take no spin. In rev-vdW-DF2's tests of this slab with Cl, CO and an adatom, a finer k-mesh than the energies' moved an energy of adsorption by up to 0.01 eV (0.8%), a wider cell (where the site was the same) by 0.007 eV (0.4%), and more held layers by 0.01 eV (0.6%), where the percentages are of those energies' mean size. r²SCAN+rVV10 makes the clean slab a stronger magnet than rev-vdW-DF2 does (0.81 μB an atom against 0.65), and can stand apart on it: counted from CH₄ and H₂, it puts a C atom 0.48 eV higher, against at most 0.13 on the pure metals without spin.", "method": "Plane-wave PAW DFT in our DFT code. rev-vdW-DF2 made the structures and vibrations, from starts that learned potentials proposed, and r²SCAN+rVV10, optB88-vdW and RPBE are single points on those structures. optB88-vdW is close kin to rev-vdW-DF2, so their agreement shows little, and RPBE has no dispersion, so it binds large fragments too weakly. A star marks what is adsorbed. Each fragment is alone in its cell on a clean face, where a film that grows is crowded and rough. Energies are electronic, with no zero-point energy unless they say so. The slab is Ni64, with its lowest 32 atoms held, in a cell of 0.85 nm² by 25 Å, with a dipole correction. Its k-mesh is 2×2 shifted for structures and 3×3 shifted for energies, which are extrapolated from a Gaussian smearing of 0.2 eV. Each energy had a search for lower electronic states. rev-vdW-DF2's also tested for a magnet, and the other methods have spin only where it found one. Wavenumbers are with the slab held still, so by the reduced mass the stretch of a bond to one of its atoms is too low, by up to about half where that atom is much the lighter. Reactants and products are each at their lowest found, and apart, from runs that aren't among those timed here. Atoms count as bonded within 1.22 times the sum of their covalent radii plus 0.1 Å, and hollows of different stacking aren't told apart.", "search": "The learned potential PET-MAD began 18 scans and 40 guesses with the bonds half made, and refined the lowest, which it also tried at 24 other places. Another learned potential climbed from 32 copies of the lowest tops. DFT tried 4 of the lowest paths, and a lower one may exist. Moves between sites and conformers are taken to be faster than the step. One calculator jumped between all these structures, which is the likely cause of any warning on its trajectory's energy.", "known_errors": ["Against 15 barriers of small molecules on Ru, Rh, Ir and NiAl, derived from measurements (three are those of functionals that match molecular beams, one of them RPBE), the mean absolute error was 0.41 eV (46% of the mean size) in rev-vdW-DF2, 0.50 (55%) in r²SCAN+rVV10, 0.35 (39%) in optB88-vdW and 0.16 (18%) in RPBE. On average rev-vdW-DF2 put the 7 from the gas 0.56 eV (77%) too low, the 5 splittings on the surface 0.29 eV (31%) too low and the 3 recombinations 0.28 eV (22%) too high. In rev-vdW-DF2, 29 differences between them of over 0.2 eV (0.87 on average) were 58% off, and 86% had the right sign. So rev-vdW-DF2 missed our pass mark (0.2 eV and 25%, with differences under 50% off and 85% right in sign). RPBE met it. Trends between faces are barely tested. No measured case had a halogen, a precursor or a large ligand, or was on Mo or a silicide.", "In all 26 whole reactions that were checked against tabulated enthalpies (of metal halides, carbonyls and RuO₄), all four methods put the way from the gaseous precursor to the film too far uphill, by a mean 1.6 to 1.9 eV a molecule (47% to 57% of the mean size). Their spread doesn't show this error, and how it's shared among the steps is unknown.", "A random 162 steps were searched again on PET-MAD alone, about three times as hard and from another seed. In rev-vdW-DF2 its top was over 0.1 eV lower (about 14% of a typical barrier) in 24, and that much higher in 11. Only 10 of the lower ones were converged saddles that lead to the products, and those were at most 0.5 eV lower.", "As a test of the program alone, VASP made r²SCAN+rVV10 single points on the same structures for 1099 steps of smaller fragments without spin. Its barriers differed from our DFT code's by a mean 0.004 eV (0.6% of their mean size), and by at most 0.03."], "outcome": "The top is a saddle that was converged on DFT's forces, with a negative curvature along its mode. DFT relaxations from its two sides gave the structures before and after it. Those could stop at 0.05 eV/Å, so either may be a shelf and no true minimum.", "top_above_the_reactants_eV": {"rev-vdW-DF2": 0.9, "r²SCAN+rVV10": 1.04, "optB88-vdW": 0.95, "RPBE": 0.99, "range": "0.14 eV, 14% of their mean size (0.14 eV without RPBE)"}, "reaction_energy_eV": {"rev-vdW-DF2": 0.11, "r²SCAN+rVV10": 0.34, "optB88-vdW": 0.17, "RPBE": 0.05, "range": "0.29 eV, 173% of their mean size (0.23 eV without RPBE)", "signs": "agree"}, "rates": {"about": "By transition-state theory, at kT/h over the highest in free energy of the top and the two sides, with no tunnelling, diffusion or count of equivalent paths. Where two fragments meet, a constant is per site, and is to be multiplied by both coverages. The adsorbate's atoms vibrate harmonically on a rigid slab, with imaginary modes and those under 50 cm⁻¹ raised to that, which understates the entropy of what is loosely bound.", "°C": [200, 300, 400], "forward": {"rev-vdW-DF2_zero_point_change_to_the_top_eV": -0.21, "rev-vdW-DF2_prefactor_over_the_top_at_300_°C_per_s": "1.8e+13", "log10_rate_constant_per_s": {"rev-vdW-DF2": [5.8, 7.2, 8.2], "r²SCAN+rVV10": [4.4, 6.0, 7.2], "optB88-vdW": [5.3, 6.8, 7.8], "RPBE": [4.9, 6.4, 7.5], "range": [1.4, 1.2, 1.0], "range_without_RPBE": [1.4, 1.2, 1.0]}}, "backward": {"rev-vdW-DF2_zero_point_change_to_the_top_eV": -0.04, "rev-vdW-DF2_prefactor_over_the_top_at_300_°C_per_s": "3.0e+12", "log10_rate_constant_per_s": {"rev-vdW-DF2": [4.4, 5.8, 6.8], "r²SCAN+rVV10": [5.4, 6.7, 7.6], "optB88-vdW": [4.5, 5.9, 6.9], "RPBE": [2.8, 4.5, 5.8], "range": [2.6, 2.2, 1.8], "range_without_RPBE": [1.0, 0.9, 0.8]}}}, "in_rev-vdW-DF2": {"apart": {"Ni(dmap)*": "Ni to 3 Ni; O to 1 Ni", "Ni(CH3N(CH3)CH2C(CH3)O)*": "Ni to 3 Ni", "H*": "H to 3 Ni"}, "along_the_path": {"before": {"eV_against_the_top_on_the_structures_mesh": -0.73, "parting_C6–H7_Å": 1.11, "bonded": "Ni to 4 Ni; O to 1 Ni"}, "top": {"eV_against_the_top_on_the_structures_mesh": 0.0, "parting_C6–H7_Å": 1.62, "bonded": "Ni to 3 Ni; H to 1 Ni"}, "after": {"eV_against_the_top_on_the_structures_mesh": -0.69, "parting_C6–H7_Å": 3.15, "bonded": "Ni to 3 Ni; H to 3 Ni"}}, "at_the_top": {"bonds_to_the_slab_Å": {"Ni1–Ni(s)": [2.31, 2.35, 2.39], "H7–Ni(s)": [1.61]}, "own_bonds_Å": {"C2–C6": 1.51, "Ni1–O8": 1.98, "C6–O8": 1.29, "C6–C9": 1.54, "Ni1–N12": 2.07, "C9–N12": 1.49, "N12–C13": 1.48, "N12–C17": 1.48}, "bader_charge_e": 0.1, "bader_charges_e": {"Ni1": 0.42, "C2": 0.02, "C6": 0.75, "O8": -1.09, "C9": 0.28, "N12": -0.94, "C13": 0.3, "C17": 0.29}, "work_function_eV": {"clean": 5.33, "with_it": 3.6}, "d_band_centre_of_the_bonded_atoms_when_clean_eV": -1.46, "moment_of_the_cell_μB": {"clean": 41.45, "with_it": 42.02}, "largest_move_of_a_slab_atom_Å": 0.07, "wavenumbers_cm-1": "682i 49 56 65 91 99 114 162 187 194 222 231 240 260 278 303 345 397 447 464 492 617 710 795 832 882 931 979 990 1007 1080 1106 1147 1163 1205 1227 1262 1318 1340 1383 1390 1401 1415 1416 1422 1430 1446 1452 1454 2861 2876 2891 2904 2945 2959 2990 2999 3021 3031 3048", "structure_Å": "Ni1 0.00 0.00 1.85; C2 -3.79 0.13 3.47; H3 -4.39 1.05 3.39; H4 -3.72 -0.15 4.54; H5 -4.28 -0.68 2.92; C6 -2.39 0.35 2.94; H7 -2.75 0.88 1.45; O8 -1.66 -0.68 2.70; C9 -1.65 1.61 3.42; H10 -1.87 2.47 2.76; H11 -1.98 1.87 4.44; N12 -0.18 1.37 3.40; C13 0.56 2.64 3.31; H14 0.24 3.19 2.42; H15 1.63 2.43 3.22; H16 0.37 3.26 4.21; C17 0.25 0.63 4.61; H18 1.32 0.41 4.53; H19 0.07 1.24 5.51; H20 -0.31 -0.31 4.69; Ni(s) 1.38 0.72 0.04; Ni(s) -1.11 0.75 -0.03; Ni(s) 0.15 -1.43 0.01; Ni(s) -3.56 0.74 0.06"}}, "run_times": ["a search for a fragment's poses with the learned potential PET-MAD (84 atoms): 771 s on 16 vCPUs (Intel Xeon).", "a search for a step's saddles with the learned potential PET-MAD (84 atoms): 1,166 s on 16 vCPUs (AMD EPYC).", "rev-vdW-DF2 search for a saddle and its ends in our DFT code, with the learned potential PET-MAD choosing the steps, 2 runs (84 atoms): 1,661 to 1,759 s each on 16 vCPUs (AMD EPYC, Intel Xeon).", "rev-vdW-DF2 relaxation of a slab in our DFT code (64 atoms): 78 s on 16 vCPUs (AMD EPYC).", "rev-vdW-DF2 single point on a slab in our DFT code, with a search for lower electronic states, 3 runs (64 to 84 atoms): 123 to 392 s each on 16 vCPUs (AMD EPYC, Intel Xeon).", "r²SCAN+rVV10 single point on a slab in our DFT code, with a search for lower electronic states, 2 runs (64 to 84 atoms): 859 to 1,851 s each on 16 vCPUs (AMD EPYC, Intel Xeon).", "optB88-vdW single point on a slab in our DFT code, with a search for lower electronic states, 2 runs (64 to 84 atoms): 300 to 463 s each on 16 vCPUs (Intel Xeon).", "RPBE single point on a slab in our DFT code, with a search for lower electronic states, 2 runs (64 to 84 atoms): 187 to 346 s each on 16 vCPUs (Intel Xeon).", "searches for saddles and their ends with a learned potential, and not DFT (84 atoms): 20 s on one shared H100.", "rev-vdW-DF2 force constants of an adsorbate by finite differences in our DFT code, 4 runs (84 atoms): 677 to 2,053 s each on 16 vCPUs (AMD EPYC, Intel Xeon)."]}